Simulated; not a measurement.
{"formula": "Ag2SnSeS2", "space_group": "Cmc2_1", "property": "electric field gradients and quadrupole couplings", "method": {"name": "r²SCAN+rVV10", "program": "dft", "known_error": "In our tests on 74 crystals, 83 quadrupole couplings of various elements lay typically 10% from the measured ones, and within 25% four times in five, though small ones can be far off."}, "notes": ["The gradients are for atoms at rest. Vzz is the tensor's principal value of largest size. A coupling is the size of eQVzz/h, for the isotope's tabulated quadrupole moment Q (Stone, IAEA, INDC(NDS)-0833, 2021).", "Spin–orbit coupling is left out, which can move the gradients at and beside Sn. In our tests it moved some heavy elements' by next to nothing, and Bi's in Bi₂Se₃ by over half.", "The remaining notes are on the crystal's structure and ground state.", "r²SCAN+rVV10 puts Cu's and Ag's filled d levels too high, so such a compound's gap is typically 0.6 to 1.1 eV too narrow, and can close."], "values": {"sites": {"Ag": {"Vzz_1e21_V_per_m2": 7.36, "asymmetry": 0.24}, "Sn": {"Vzz_1e21_V_per_m2": -11.6, "asymmetry": 0.65}, "Se": {"Vzz_1e21_V_per_m2": -28.9, "asymmetry": 0.5}, "S": {"Vzz_1e21_V_per_m2": 12.5, "asymmetry": 0.06, "Vzz_axis": "towards a neighbouring Sn", "isotope": "33S", "quadrupole_coupling_size_MHz": 20.9, "highest_NQR_line_MHz": 10.5}}}, "structure": {"cell": {"a": 12.282, "b": 7.174, "c": 6.843}, "sites": [["Ag", "8b", 0.1741, 0.1448, 0], ["Sn", "4a", 0, 0.3286, 0.4623], ["Se", "4a", 0, 0.3274, 0.845], ["S", "8b", 0.164, 0.1797, 0.3644]], "relaxed_in": "r²SCAN+rVV10", "starting_structure": "a calculated one from the Alexandria database"}, "ground_state": {"method": "r²SCAN+rVV10", "program": "dft", "energy_above_hull_meV_per_atom": 40, "magnetic_order": "none"}, "notes_on_the_results": {"notes": ["By Löwdin's projections, S's p orbital along the axis of Vzz holds 1.35 electrons, and the two across it 1.73 each on average. These counts move charge from anions to cations, so they compare only between sites with like neighbours, and to about 0.03 electron. They can explain a change of tens of percent in a gradient, but no smaller one."]}, "run_times": {"this_property": ["r²SCAN+rVV10 single point with electric field gradients (12 atoms, 128 k-points): 56 s on 4 vCPUs (Intel Xeon).", "r²SCAN+rVV10 single point (12 atoms, 128 k-points): 84 s on 4 vCPUs (Intel Xeon).", "Together these used 9.3 vCPU-minutes."]}}